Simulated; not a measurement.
{"material": "CuAu(101) on MoO₂(−101) (tugarinovite structure)", "family": "metal films on metallic oxides", "design": {"metal": "CuAu(101)", "substrate": "MoO2(-101)"}, "interface": "CuAu(101) on MoO₂(−101) (tugarinovite structure)", "metal_structure": "L1₀", "model": "A clean film on a clean face, at 0 K. It is strained to a common cell with at least six of its atoms to a layer, and never to a smaller one or a multiple of that, even where the two lattices match, so it usually meets the face at many different sites. The work of adhesion is the work to part them, or twice the metal's surface energy if that is less. The contact angle follows from it by the Young–Dupré equation.", "method": "r²SCAN+rVV10 with PAW at 450 eV, in the DFT code. The learned potential PET-MAD searched for the face's reconstruction and the film's placing, and DFT relaxed the lowest that it found, with the ceramic's lower half held and the film's outer layers rigid. There is no dipole correction. Each material's crystal and surface energy, and an insulator's band edges, were calculated once beforehand, and aren't among this design's timed runs.", "check_against_measurements": {"summary": "No measurement of wetting was found for these crystals, so the values are unchecked. On insulating oxides and halides, the same method's changes were 0.73 J/m² off, against 0.84 for predicting none.", "properties": {}}, "known_limit": "There is no Hubbard U, and no spin unless the metal is a magnet, so the oxide's metal ions at the cut face may be poorly described.", "warnings": ["The film is perfectly ordered, and none of its elements is let gather at a face. Its contact angle is only formal."], "work_of_adhesion_J_per_m2": 0.8, "work_to_part_J_per_m2": 0.8, "work_to_part_before_sides_relax_J_per_m2": 1.05, "work_to_part_by_PET_MAD_J_per_m2": 0.28, "given_back_as_sides_relax_J_per_m2": {"film": 0.06, "ceramic": 0.19}, "contact_angle_degrees": 115, "metal_surface_energy_J_per_m2": 1.41, "ceramic_surface_energy_mean_of_both_faces_J_per_m2": 2.04, "first_layer_above_highest_ceramic_atom_angstrom": 2.03, "first_layer_to_nearest_ceramic_atom": {"Au–O": {"least_angstrom": 2.25, "mean_angstrom": 2.86, "film_atoms": 4, "film_atoms_near_the_least": 2, "near_means_within_angstrom": 0.35}, "Au–Mo": {"least_angstrom": 3.6, "mean_angstrom": 3.78, "film_atoms": 4, "film_atoms_near_the_least": 3, "near_means_within_angstrom": 0.35}, "Cu–O": {"least_angstrom": 1.96, "mean_angstrom": 2.73, "film_atoms": 4, "film_atoms_near_the_least": 2, "near_means_within_angstrom": 0.35}, "Cu–Mo": {"least_angstrom": 3.44, "mean_angstrom": 3.72, "film_atoms": 4, "film_atoms_near_the_least": 2, "near_means_within_angstrom": 0.35}}, "in_the_top_angstrom_of_a_cell_of_the_bare_face": "2 O", "area_angstrom2": 54.1, "film_principal_strains": [0.0645, -0.0158], "angle_as_laid_between_film_shortest_in_plane_bond_and_face_shortest_repeat_degrees": 29.8, "k_mesh": [5, 3, 1], "crystals": ["MoO₂ is indexed in P21/c, with a = 5.522 Å, b = 4.864 Å, c = 5.625 Å, β = 120.2°, as DFT relaxed it. It started from the Materials Project's entry mp-559140, which PET-MAD relaxed first.", "CuAu is indexed in P4/mmm, with a = 2.845 Å, c = 3.533 Å, as DFT relaxed it. It started from the Crystallography Open Database's entry 9004223, which PET-MAD relaxed first."], "structure_relaxed_by_PET_MAD": {"cell_angstrom": [[-5.561, 0.0, 0.0], [0.0, -9.727, 0.0], [0.0, 0.0, 29.749]], "elements": ["O", "O", "O", "O", "Mo", "Mo", "Mo", "Mo", "O", "O", "O", "O", "O", "O", "O", "O", "Mo", "Mo", "Mo", "Mo", "O", "O", "O", "O", "O", "O", "O", "O", "Mo", "Mo", "Mo", "Mo", "O", "O", "O", "O", "O", "O", "O", "O", "Mo", "Mo", "Mo", "Mo", "O", "O", "O", "O", "Cu", "Cu", "Cu", "Cu", "Au", "Au", "Au", "Au", "Cu", "Cu", "Cu", "Cu", "Au", "Au", "Au", "Au", "Cu", "Cu", "Cu", "Cu", "Au", "Au", "Au", "Au", "Cu", "Cu", "Cu", "Cu", "Au", "Au", "Au", "Au"], "positions_angstrom": [[-1.455, -9.541, 5.5], [-1.455, -4.677, 5.5], [-4.354, -0.804, 5.898], [-4.354, -5.668, 5.898], [-2.845, -4.885, 6.731], [-2.845, -0.021, 6.731], [-0.232, -0.09, 6.943], [-0.232, -4.954, 6.943], [-4.331, -3.832, 7.688], [-4.331, -8.696, 7.688], [-1.591, -3.801, 7.896], [-1.591, -8.664, 7.896], [-2.921, -1.346, 8.111], [-2.921, -6.21, 8.111], [-0.251, -1.479, 8.22], [-0.251, -6.343, 8.22], [-4.225, -2.431, 9.199], [-4.225, -7.294, 9.199], [-1.755, -2.411, 9.308], [-1.755, -7.274, 9.308], [-0.179, -3.384, 10.226], [-0.179, -8.248, 10.226], [-3.039, -3.485, 10.389], [-3.039, -8.349, 10.389], [-4.377, -1.054, 10.517], [-4.377, -5.917, 10.517], [-1.658, -0.965, 10.711], [-1.651, -5.829, 10.707], [-0.105, -4.831, 11.595], [-0.107, -9.683, 11.59], [-3.179, -9.739, 11.708], [-3.173, -4.893, 11.71], [-1.609, -3.869, 12.73], [-1.594, -8.73, 12.716], [-4.445, -3.812, 12.857], [-4.465, -8.657, 12.839], [-0.25, -1.306, 13.107], [-0.258, -6.165, 13.099], [-3.061, -1.384, 13.208], [-3.066, -6.283, 13.188], [-1.577, -2.494, 13.992], [-1.559, -7.375, 14.003], [-4.535, -2.448, 14.088], [-4.567, -7.313, 14.112], [-3.023, -2.815, 15.336], [-3.027, -7.847, 15.216], [-0.316, -2.666, 15.455], [-0.332, -7.539, 15.535], [-4.518, -10.243, 17.723], [-5.883, -17.526, 17.523], [-3.04, -12.682, 17.403], [-7.318, -15.141, 17.739], [-5.792, -12.655, 17.752], [-7.205, -10.206, 17.692], [-4.409, -15.07, 17.672], [-3.064, -17.532, 17.645], [-6.108, -11.188, 19.878], [-7.504, -18.459, 19.841], [-4.722, -13.628, 19.874], [-3.301, -16.081, 19.839], [-3.322, -11.213, 19.806], [-4.718, -18.466, 19.82], [-7.513, -13.605, 19.812], [-6.08, -16.056, 19.829], [-3.511, -9.684, 22.032], [-4.901, -16.979, 22.032], [-7.681, -12.115, 22.032], [-6.291, -14.547, 22.032], [-4.901, -12.115, 22.033], [-6.291, -9.684, 22.033], [-3.511, -14.547, 22.033], [-7.681, -16.979, 22.033], [-5.152, -10.64, 24.248], [-6.542, -17.936, 24.248], [-3.761, -13.072, 24.248], [-7.932, -15.504, 24.248], [-7.932, -10.64, 24.249], [-3.761, -17.936, 24.249], [-6.542, -13.072, 24.249], [-5.152, -15.504, 24.249]]}, "structure_relaxed_by_DFT": {"cell_angstrom": [[-5.561, 0.0, 0.0], [0.0, -9.727, 0.0], [0.0, 0.0, 29.749]], "elements": ["O", "O", "O", "O", "Mo", "Mo", "Mo", "Mo", "O", "O", "O", "O", "O", "O", "O", "O", "Mo", "Mo", "Mo", "Mo", "O", "O", "O", "O", "O", "O", "O", "O", "Mo", "Mo", "Mo", "Mo", "O", "O", "O", "O", "O", "O", "O", "O", "Mo", "Mo", "Mo", "Mo", "O", "O", "O", "O", "Cu", "Cu", "Cu", "Cu", "Au", "Au", "Au", "Au", "Cu", "Cu", "Cu", "Cu", "Au", "Au", "Au", "Au", "Cu", "Cu", "Cu", "Cu", "Au", "Au", "Au", "Au", "Cu", "Cu", "Cu", "Cu", "Au", "Au", "Au", "Au"], "positions_angstrom": [[-1.455, -9.541, 5.5], [-1.455, -4.677, 5.5], [-4.354, -0.804, 5.898], [-4.354, -5.668, 5.898], [-2.845, -4.885, 6.731], [-2.845, -0.021, 6.731], [-0.232, -0.09, 6.943], [-0.232, -4.954, 6.943], [-4.331, -3.832, 7.688], [-4.331, -8.696, 7.688], [-1.591, -3.801, 7.896], [-1.591, -8.664, 7.896], [-2.921, -1.346, 8.111], [-2.921, -6.21, 8.111], [-0.251, -1.479, 8.22], [-0.251, -6.343, 8.22], [-4.225, -2.431, 9.199], [-4.225, -7.294, 9.199], [-1.755, -2.411, 9.308], [-1.755, -7.274, 9.308], [-0.179, -3.384, 10.226], [-0.179, -8.248, 10.226], [-3.039, -3.485, 10.389], [-3.039, -8.349, 10.389], [-4.377, -1.054, 10.517], [-4.377, -5.917, 10.517], [-1.661, -0.969, 10.734], [-1.667, -5.843, 10.697], [-0.097, -4.864, 11.605], [-0.104, -9.669, 11.596], [-3.198, -9.692, 11.706], [-3.18, -4.92, 11.72], [-1.637, -3.875, 12.706], [-1.592, -8.685, 12.647], [-4.439, -3.799, 12.816], [-4.477, -8.573, 12.784], [-0.245, -1.278, 13.172], [-0.276, -6.197, 12.994], [-3.05, -1.243, 13.262], [-3.092, -6.235, 13.258], [-1.652, -2.474, 13.931], [-1.557, -7.403, 14.019], [-4.434, -2.433, 14.028], [-4.662, -7.296, 14.166], [-3.007, -2.716, 15.362], [-3.068, -8.056, 15.098], [-0.307, -2.702, 15.306], [-0.364, -8.211, 15.379], [-4.548, -10.377, 17.523], [-5.898, -17.639, 17.313], [-3.062, -12.803, 17.312], [-7.333, -15.245, 17.44], [-5.801, -12.781, 17.528], [-7.216, -10.314, 17.509], [-4.469, -15.218, 17.28], [-3.063, -17.629, 17.392], [-6.072, -11.292, 19.632], [-7.482, -18.51, 19.589], [-4.666, -13.759, 19.588], [-3.289, -16.141, 19.541], [-3.29, -11.294, 19.58], [-4.677, -18.539, 19.57], [-7.482, -13.714, 19.566], [-6.047, -16.134, 19.543], [-3.45, -9.754, 21.742], [-4.84, -17.05, 21.742], [-7.621, -12.186, 21.742], [-6.231, -14.618, 21.742], [-4.84, -12.186, 21.743], [-6.231, -9.754, 21.743], [-3.45, -14.618, 21.743], [-7.621, -17.05, 21.743], [-5.091, -10.711, 23.958], [-6.481, -18.007, 23.958], [-3.701, -13.143, 23.958], [-7.872, -15.575, 23.958], [-7.871, -10.711, 23.959], [-3.701, -18.007, 23.959], [-6.481, -13.143, 23.959], [-5.091, -15.575, 23.959]]}, "run_times": ["search of a film's placings with PET-MAD (80 atoms): 76 s on 16 vCPUs (Intel Xeon).", "r²SCAN+rVV10 relaxation of a slab, 5 runs (32 to 80 atoms): 37 to 854 s each on 16 vCPUs (AMD EPYC, Intel Xeon)."]}